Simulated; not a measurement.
{"formula": "Y3Ni3Ga8", "space_group": "C2/m", "property": "orbital make-up of the electronic states", "method": {"name": "r²SCAN, with Löwdin's projections of the states", "program": "our DFT code", "known_error": "In our tests on 61 crystals, our DFT code and VASP agreed within 0.05 eV on a centre and 1 point on a share nine times in ten, but another choice of orbitals often changes a share by 10 to 60% of itself, and typically moves a centre by 0.1 eV, or by 0.3 for an early metal's d and 0.7 for a metal's p."}, "notes": ["Our DFT code projects the states on free atoms' orbitals, made orthogonal by Löwdin's method, and our own script averages over energy, so counts and shares are approximate.", "A shell's centre is the mean energy of the middle 80% of its filled states, over all its element's atoms, and its marks are the means around their 10% and 90% points. Its count includes its share of the bonds, so a formally empty shell has one too.", "Energies are from the Fermi level, and states are counted down to −12 eV, or −17 for Y 4d, Ga 4s and Ga 4p. A shell may have gaps between its marks, so its centre is a mean and needn't be a level. Weight in a distant band can pull a mark far out, and the centre too.", "Densities of states are of both spins, and are converged to about 5%, except beside narrow peaks and in dips. Those at the Fermi level are averaged over about 0.1 eV, so beside a steep edge they take in its tail.", "The rest of the states lies in shells that aren't named, such as most elements' outer s, or in no orbital, as between the atoms. Most metals' empty p shells aren't projected on, so their neighbours' counts and shares take in part of that weight.", "The d shell of Y is wide enough to take in part of the neighbours' states, so its weight in the filled states and at the Fermi level can be too high."], "structure": {"cell": {"a": 15.363, "b": 4.213, "c": 8.885, "beta": 124.74}, "sites": [["Y", "2a", 0, 0, 0], ["Y", "4i", 0.2902, 0, 0.2932], ["Ni", "2c", 0, 0, 0.5], ["Ni", "4i", 0.3491, 0, 0.9955], ["Ga", "4i", 0.1353, 0, 0.427], ["Ga", "4i", 0.154, 0, 0.8779], ["Ga", "4i", 0.3486, 0, 0.7267], ["Ga", "4i", 0.4921, 0, 0.3177]], "relaxed_in": "r²SCAN", "starting_structure": "a calculated one from the Alexandria database"}, "values": {"filled_shells": {"Y 4d": {"electrons_per_atom": 2.2, "centre_eV": -2.8, "lower_mark_eV": -7.1, "upper_mark_eV": -0.4}, "Ni 3d": {"electrons_per_atom": 8.9, "centre_eV": -1.97, "lower_mark_eV": -3.1, "upper_mark_eV": -1.1}, "Ga 4s": {"electrons_per_atom": 1.1, "centre_eV": -6.82, "lower_mark_eV": -9.9, "upper_mark_eV": -2.8}, "Ga 4p": {"electrons_per_atom": 2.2, "centre_eV": -3.43, "lower_mark_eV": -8.0, "upper_mark_eV": -0.8}}, "states_at_the_fermi_level_per_eV_per_atom": 0.36, "mean_states_per_eV_per_atom_in_ranges_from_the_fermi_level": {"−1.5 to 0 eV": 0.58, "−0.3 to 0 eV": 0.4, "0 to 0.3 eV": 0.33, "0 to 1.5 eV": 0.38}, "shares_at_the_fermi_level_percent": {"Ga 4p": 34, "Y 4d": 30, "Ni 3d": 26, "Ga 4s": 5, "the rest": 5}, "states_at_the_fermi_level_per_eV_per_atom_of_its_element": {"Y 4d": 0.51, "Ni 3d": 0.44, "Ga 4s": 0.032, "Ga 4p": 0.22}}, "ground_state": {"method": "r²SCAN", "program": "our DFT code", "energy_above_hull_meV_per_atom": 63, "magnetic_order": "none"}, "notes_on_the_results": {"notes": ["Within 1.5 eV of the Fermi level the density of states, per eV and atom and averaged over about 0.1 eV, is highest (1.22) at the lower end of that range. Within 1.5 eV of the Fermi level it is lowest (0.32) at +0.35 eV."]}, "run_times": {"this_property": ["Our DFT code, r²SCAN single point with density of states (14 atoms, 9×9×9 k-mesh, 17×17×17 k-mesh for the density of states): 10 min on 16 vCPUs (Intel Xeon)."]}}